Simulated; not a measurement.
{"formula": "Ca4LaO(BO3)3", "space_group": "Cm", "property": "large polarons", "method": {"name": "r²SCAN, by Fröhlich's model and Feynman's solution of it, from the band masses, the Born charges and the vibrations at Γ", "program": "dft", "known_error": "In our tests on six simple semiconductors and halides, the electrons' coupling lay within 20% of the value that follows from measurements in five (listed by Devreese, arXiv:cond-mat/0004497) and was half of it in CuCl (whose measured phonon we took from memory), and holes, edges of d or f bands and compounds of Pb, Bi or Po weren't tested."}, "notes": ["Masses are in electron masses, at the polar phonons' energy from each band edge, and α is the Fröhlich coupling. The model leaves out short-range forces, which can trap a carrier whatever its α.", "The remaining notes are on the crystal's structure and ground state.", "The gap in r²SCAN is typically 20 to 30% too narrow, by our tests."], "caution": "Some of these results are doubtful; see the notes after them.", "values": {"electron_frohlich_coupling": 3.35, "electron_polaron_binding_meV": 204, "electron_polaron_mass_m_e": 2.1, "hole_frohlich_coupling": 5.85, "hole_polaron_binding_meV": null, "hole_polaron_mass_m_e": null, "mean_longitudinal_polar_phonon_meV": 57}, "structure": {"cell": {"a": 8.147, "b": 16.047, "c": 3.628, "beta": 101.4}, "sites": [["Ca", "4b", 0, 0.1144, 0], ["Ca", "4b", 0.1287, 0.3186, 0.3381], ["La", "2a", 0.3532, 0, 0.6652], ["B", "2a", 0.7412, 0, 0.3764], ["B", "4b", 0.3128, 0.1958, 0.7578], ["O", "2a", 0.1734, 0, 0.0818], ["O", "2a", 0.5683, 0, 0.279], ["O", "4b", 0.1601, 0.1687, 0.5588], ["O", "4b", 0.322, 0.2707, 0.9453], ["O", "4b", 0.326, 0.4252, 0.4247], ["O", "4b", 0.4554, 0.1485, 0.7631]], "relaxed_in": "r²SCAN", "starting_structure": "a measured one from the Crystallography Open Database"}, "ground_state": {"method": "r²SCAN", "program": "dft", "energy_above_hull_meV_per_atom": 1, "magnetic_order": "none"}, "notes_on_the_results": {"notes": ["ε∞ is 3.05 and ε₀ is 11.4, and 1/ε∞ − 1/ε₀, as a mean over directions, is 0.238. The longitudinal polar modes that screen most lie between 30 and 164 meV. One mean stands for them only roughly.", "Electrons, at Γ: the conductivity mass is 0.92, and α uses ⟨√m⟩² = 0.77. Summed over the polar modes, α is 3.35, and with a mean phonon of 58 meV the length √(ħ/2mω) is 9.3 Å. The polaron is bound by 204 meV, and its mass is 2.1. With the band's anisotropy, the coupling adds to the polaron's mass, to first order, as α = 3.77 would in a round band. By direction and band, the masses run from about 0.48 to 2.2 or more, so one mass stands for them only roughly. The band is no ellipsoid, and by a rough estimate its warping could change the polaron's mass by a tenth to a fifth.", "Holes, at Γ: the conductivity mass is 2.3, and α uses ⟨√m⟩² = 2.3. Summed over the polar modes, α is 5.85, and with a mean phonon of 58 meV the length √(ħ/2mω) is 5.3 Å. The polaron is bound by 375 meV, and its mass is 17. By direction and band, the masses run from about 1.7 to 5.0 or more, so one mass stands for them only roughly. The polaron's binding and mass count as no value, since so strongly coupled a carrier may well trap itself and hop, which a large polaron's model doesn't describe.", "Each band within 0.12 eV of an edge is calculated out to 0.4 Å⁻¹ from it, and interpolated smoothly between the calculated directions. The conductivity mass is from the carriers' mean squared speed in those bands, by Boltzmann's weights. Their kT is set to two fifths of the phonons' energy, so that a parabolic band's current would be carried at that energy.", "For the coupling and the range of masses, a band is taken as a parabola in each direction, which understates α and the polaron's mass where it flattens further out. Where it doesn't reach the phonons' energy, the parabola is fitted where it comes nearest to that, and is rough. In the coupling, a split-off band counts by its Boltzmann factor at 300 K, or is left out if it's over 0.04 eV away and flat in some direction. A polaron's mass is the conductivity mass times the factor that Feynman's whole solution gives for the ellipsoid that best fits its band.", "The lowest vibration at Γ, at 23 cm⁻¹, is too near zero to tell whether the crystal would distort."]}, "run_times": {"this_property": ["r²SCAN DFPT Γ-point phonons, permittivity and Born charges with their ground state (18 atoms, 48 k-points, further k-points of its own for the field's response): 48 s on 16 vCPUs (AMD EPYC).", "r²SCAN single point with band energies (18 atoms, 48 k-points, bands at 105 k-points): 16 s on 16 vCPUs (AMD EPYC).", "Together these used 17 vCPU-minutes."]}}